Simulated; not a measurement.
{"formula": "Nb2RhIrGe2", "space_group": "Pm", "property": "relaxed structure and formation energy", "method": {"name": "r²SCAN", "program": "dft", "known_error": "On alloys and other crystals with few anions or none in our tests, it missed measured formation enthalpies by 0.05 eV per atom and volumes by 1.5% on average. Its competing phases and elements may have used any of our builds. Put on one zero, their energies agreed within 0.13 meV per atom in nine of ten, but about one magnetic run in fifty ended in another state."}, "notes": ["A learned potential took the relaxation's first steps, and DFT finished it. No distortion of lower symmetry was looked for, except any that an order of spins or orbitals brings, so the crystal may be unstable against one.", "The values with spin–orbit coupling rest on a further run, with no atom moved. All the others leave it out.", "The hull is built from a list of measured and predicted phases of these elements, in the same method. Most of those were relaxed by a learned potential and then loosely by DFT, which in a few left the potential's cell as it was.", "In our tests the cohesive energies of 22 transition metals missed by 0.4 eV per atom on average, and a compound carries its elements' errors in proportion.", "A label such as Nb1 counts that element's sites, in the structure's order.", "The formation energy is relative to bcc Nb, fcc Rh, fcc Ir and diamond Ge.", "Our list of phases has no other structure of this formula, so none was compared.", "In an intermetallic compound, boride, carbide or silicide of a transition metal, the gap in r²SCAN can be too wide as well as too narrow."], "values": {"formation_energy_eV_per_atom": -0.696, "energy_above_hull_meV_per_atom": 3, "cohesive_energy_eV_per_atom": 6.23, "band_gap_eV": 0.81, "gap_is_direct": false, "least_direct_gap_eV": 0.87, "density_g_per_cm3": 9.81, "volume_Å3_per_atom": 17.67, "magnetic_order": "none", "formation_energy_with_spin_orbit_eV_per_atom": -0.694, "band_gap_with_spin_orbit_eV": 0.8, "least_direct_gap_with_spin_orbit_eV": 0.85, "dimensions_of_bonding": 3, "is_polar": true, "nearest_neighbours_Å": {"Rh–Ge": 2.56, "Nb–Rh": 2.57, "Ir–Ge": 2.58}, "neighbours": {"Nb1": "4 Rh (1 at 2.57 and 3 at 2.58 Å) and 6 Ge (4 at 2.97 and 2 at 2.98 Å)", "Nb2, Nb5 and Nb8": "2 Rh at 2.58 Å, 2 Ir at 2.59 Å and 6 Ge at 2.96 to 3.00 Å", "Nb3, Nb4 and Nb6": "1 Rh at 2.57 to 2.58 Å, 3 Ir at 2.59 Å and 6 Ge at 2.97 to 3.00 Å", "Nb7": "3 Rh at 2.58 Å, 1 Ir at 2.58 Å and 6 Ge (3 at 2.97 and 3 at 2.99 Å)", "Rh1, Rh2, Rh3 and Rh4": "4 Ge at 2.56 to 2.58 Å and 4 Nb at 2.57 to 2.58 Å", "Ir1, Ir2, Ir3 and Ir4": "4 Ge at 2.58 to 2.60 Å and 4 Nb at 2.58 to 2.59 Å", "Ge1": "1 Rh at 2.58 Å, 3 Ir at 2.59 Å and 6 Nb (1 at 2.97, 2 at 2.98 and 3 at 3.00 Å)", "Ge2, Ge5 and Ge8": "3 Rh at 2.57 to 2.58 Å, 1 Ir at 2.59 to 2.60 Å and 6 Nb at 2.96 to 2.99 Å", "Ge3, Ge4 and Ge6": "2 Rh at 2.56 to 2.58 Å, 2 Ir at 2.59 Å and 6 Nb at 2.96 to 3.00 Å", "Ge7": "4 Ir (3 at 2.58 and 1 at 2.59 Å) and 6 Nb at 2.99 Å"}, "lowest_mixture_of_other_formulas": [{"formula": "NbIrGe", "space_group": "F-43m", "share_of_atoms": 0.5, "formation_energy_eV_per_atom": -0.727, "structure_is_from": "Alexandria"}, {"formula": "NbRhGe", "space_group": "Pnma", "share_of_atoms": 0.5, "formation_energy_eV_per_atom": -0.671, "structure_is_from": "the Materials Project"}], "energy_above_that_mixture_meV_per_atom": 3}, "structure": {"cell": {"a": 7.304, "b": 4.217, "c": 13.985, "beta": 100.03}, "sites": [["Nb", "1a", 0, 0, 0], ["Nb", "1a", 0.2487, 0, 0.7499], ["Nb", "1a", 0.4988, 0, 0.5003], ["Nb", "1a", 0.7496, 0, 0.2488], ["Nb", "1b", 0.0014, 0.5, 0.5005], ["Nb", "1b", 0.2494, 0.5, 0.2487], ["Nb", "1b", 0.5001, 0.5, 0.0007], ["Nb", "1b", 0.7515, 0.5, 0.7508], ["Rh", "1a", 0.1872, 0, 0.5628], ["Rh", "1a", 0.6876, 0, 0.0617], ["Rh", "1a", 0.9376, 0, 0.8131], ["Rh", "1b", 0.1868, 0.5, 0.0617], ["Ir", "1a", 0.4374, 0, 0.3122], ["Ir", "1b", 0.4376, 0.5, 0.813], ["Ir", "1b", 0.688, 0.5, 0.5628], ["Ir", "1b", 0.9373, 0.5, 0.3124], ["Ge", "1a", 0.1252, 0, 0.3756], ["Ge", "1a", 0.3744, 0, 0.1236], ["Ge", "1a", 0.6265, 0, 0.8756], ["Ge", "1a", 0.8766, 0, 0.626], ["Ge", "1b", 0.1237, 0.5, 0.8753], ["Ge", "1b", 0.3736, 0.5, 0.625], ["Ge", "1b", 0.6249, 0.5, 0.375], ["Ge", "1b", 0.8745, 0.5, 0.1236]], "relaxed_in": "r²SCAN", "before_relaxation": {"source": "a calculated one from the Open Quantum Materials Database", "space_group": "Pm", "cell": {"a": 7.351, "b": 4.245, "c": 14.078, "beta": 100.03}, "sites": [["Nb", "1a", 0, 0, 0], ["Nb", "1a", 0.2487, 0, 0.7498], ["Nb", "1a", 0.4988, 0, 0.5003], ["Nb", "1a", 0.7496, 0, 0.2489], ["Nb", "1b", 0.0013, 0.5, 0.5005], ["Nb", "1b", 0.2495, 0.5, 0.2489], ["Nb", "1b", 0.5001, 0.5, 0.0007], ["Nb", "1b", 0.7514, 0.5, 0.7506], ["Rh", "1a", 0.1872, 0, 0.5627], ["Rh", "1a", 0.6876, 0, 0.0618], ["Rh", "1a", 0.9375, 0, 0.8129], ["Rh", "1b", 0.1869, 0.5, 0.0618], ["Ir", "1a", 0.4375, 0, 0.3123], ["Ir", "1b", 0.4376, 0.5, 0.8128], ["Ir", "1b", 0.6879, 0.5, 0.5627], ["Ir", "1b", 0.9374, 0.5, 0.3125], ["Ge", "1a", 0.1251, 0, 0.3756], ["Ge", "1a", 0.3744, 0, 0.1237], ["Ge", "1a", 0.6266, 0, 0.8756], ["Ge", "1a", 0.8767, 0, 0.6258], ["Ge", "1b", 0.1236, 0.5, 0.8753], ["Ge", "1b", 0.3734, 0.5, 0.6248], ["Ge", "1b", 0.6249, 0.5, 0.3749], ["Ge", "1b", 0.8746, 0.5, 0.1237]]}}, "notes_on_the_results": {"notes": ["No moments survive from a start with parallel spins.", "The band gap is indirect, from the zone-boundary point k = (0, 0.5, 0) to the zone-boundary point k = (0.5, 0.5, −0.5). The least direct gap lies at Γ. Here k is in the reciprocal axes of the conventional cell."]}, "run_times": {"relaxation_and_ground_state": ["The learned potential PET-MAD, first guess at the structure, which DFT may not use (24 atoms): 14 s on 4 vCPUs (AMD EPYC).", "r²SCAN single point, 2 runs (24 atoms): 35 s (36 k-points) and 96 s (24 k-points, spin-polarised) on 4 vCPUs (Intel Xeon).", "r²SCAN single point, 2 runs (24 atoms): 17 s (100 k-points) and 57 s (96 k-points) on 16 vCPUs.", "r²SCAN relaxation (24 atoms, 40 k-points, 5 steps): 41 s on 16 vCPUs (Intel Xeon).", "r²SCAN single point with band energies, 2 runs (24 atoms, 60 k-points): 15 s (bands at 26 k-points) and 79 s (bands at 110 k-points) on 16 vCPUs.", "r²SCAN+SOC single point with band energies (24 atoms, 36 k-points, bands at 11 k-points): 99 s on 16 vCPUs (Intel Xeon).", "Together these used 92 vCPU-minutes."]}}